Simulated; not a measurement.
{"formula": "Mn3OF5", "space_group": "C2/m", "property": "magnetic ground state among collinear orders", "method": {"name": "r²SCAN+U (U = 1.7 eV on Mn)", "program": "dft", "known_error": "On oxides and halides with a U in our tests, it told rightly whether a magnet has a net moment or is an antiferromagnet in 158 of 184, missed measured ordered moments by 0.3 μB on average, and gave an order to 10 of 11 that really have none. Its competing phases and elements may have used any of our builds. Put on one zero, their energies agreed within 0.13 meV per atom in nine of ten, but about one magnetic run in fifty ended in another state."}, "notes": ["The moments are spins alone, and a site's is that within a sphere whose radius is about 0.4 of its atom's shortest bond.", "A label such as Mn1 counts that element's sites, in the structure's order.", "In our tests on five chlorides and bromides, the gap in r²SCAN with a U was up to 1.5 eV too narrow. We have tested no fluoride, whose gap may be several eV too narrow."], "caution": "Some of these results are doubtful; see the notes after them.", "values": {"magnetic_order": "ferrimagnetic", "kind_of_order_is_decided_in_this_method": true, "net_moment_μB_per_formula_unit": 4.0, "magnetisation_T": 0.43, "site_moments_μB": {"Mn1": 3.53, "Mn2": 3.54, "Mn3": 4.15, "Mn4": -4.18, "O": -0.08, "F1": -0.03}, "list_of_orders": [{"order": "the ground state's order (spins opposed in none of the Mn4–Mn4 pairs at 3.18 Å, all of the Mn2–Mn4 pairs at 3.26 Å, all of the Mn1–Mn4 pairs at 3.73 Å, all of the Mn3–Mn4 pairs at 3.80 Å, all of the Mn1–Mn4 pairs at 3.81 Å and all of the Mn3–Mn4 pairs at 3.85 Å)", "energy_meV_per_magnetic_atom": -6.6}, {"order": "spins opposed in none of the Mn4–Mn4 pairs at 3.18 Å, all of the Mn2–Mn4 pairs at 3.26 Å, all of the Mn1–Mn4 pairs at 3.73 Å, none of the Mn3–Mn4 pairs at 3.80 Å, none of the Mn1–Mn4 pairs at 3.81 Å and all of the Mn3–Mn4 pairs at 3.85 Å", "energy_meV_per_magnetic_atom": -4.4}, {"order": "spins opposed in all of the Mn4–Mn4 pairs at 3.18 Å, all of the Mn2–Mn4 pairs at 3.26 Å, all of the Mn1–Mn4 pairs at 3.73 Å, half of the Mn3–Mn4 pairs at 3.80 Å, half of the Mn1–Mn4 pairs at 3.81 Å and all of the Mn3–Mn4 pairs at 3.85 Å", "energy_meV_per_magnetic_atom": -4.3}, {"order": "parallel spins", "energy_meV_per_magnetic_atom": 0}]}, "structure": {"cell": {"a": 9.346, "b": 6.917, "c": 7.208, "beta": 109.7}, "sites": [["Mn", "2a", 0, 0, 0], ["Mn", "2c", 0, 0, 0.5], ["Mn", "4i", 0.3097, 0, 0.355], ["Mn", "4i", 0.3374, 0, 0.8349], ["O", "4i", 0.077, 0, 0.2843], ["F", "4g", 0, 0.2957, 0], ["F", "4i", 0.2273, 0, 0.0379], ["F", "4i", 0.4593, 0, 0.647], ["F", "8j", 0.1721, 0.1916, 0.6463]], "relaxed_in": "r²SCAN+U (U = 1.7 eV on Mn)", "starting_structure": "a calculated one from the Materials Project"}, "ground_state": {"method": "r²SCAN+U", "program": "dft", "energy_above_hull_meV_per_atom": 40}, "notes_on_the_results": {"notes": ["By their coarse meshes of k-points, the list's energies can be several meV off.", "Another structure of this formula, one from the Materials Project in space group C2/m too but with its atoms arranged differently, lies 18 meV per atom below the crystal.", "Spins are parallel out to 3.17 Å, and opposed in all of the Mn2–Mn4 pairs at 3.26 Å and in all of the Mn3–Mn4 pairs at 3.38 Å. The pairs that F bridges at over 140° are Mn–F–Mn at 3.97 Å (142°), all opposed.", "This is the lowest state found from 37 collinear starts. The list's distances and energies, per Mn, are from rougher runs with fewer k-points, on the structure relaxed from parallel spins. With the two compared states relaxed and with the full k-points, this state lies 7.0 meV per Mn below parallel spins. The list leaves out further states, from −3.5 up.", "The electrons with a U may settle in several states, and this is the lowest that a search found in this cell."]}}